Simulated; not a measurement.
{"formula": "Sr3O2I2", "space_group": "C2/m", "property": "spin–orbit splittings at the band edges", "method": {"name": "r²SCAN with spin–orbit coupling", "program": "dft", "known_error": "In our tests on 11 semiconductors with no atom heavier than tellurium, r²SCAN's split-off energies were typically 5% under the measured ones (in Carrier and Wei, arXiv:cond-mat/0403409), while its gaps are usually too narrow, and its spin splittings have had only one test against measurement (Sakano et al., arXiv:1205.3005)."}, "notes": ["The bands, and so the gap, were made self-consistent with spin–orbit coupling, with no atom moved.", "The crystal has an inversion, which with time reversal keeps every level twofold, so no band's spins are split.", "Coordinates of k are in the reciprocal axes of the conventional cell.", "The remaining notes are on the crystal's structure and ground state.", "The gap in r²SCAN+rVV10 is typically 20 to 30% too narrow, by our tests."], "structure": {"cell": {"a": 13.587, "b": 4.154, "c": 8.41, "beta": 124.62}, "sites": [["Sr", "2a", 0, 0, 0], ["Sr", "4i", 0.1991, 0, 0.7935], ["O", "4i", 0.1949, 0, 0.0732], ["I", "4i", 0.4224, 0, 0.6408]], "relaxed_in": "r²SCAN+rVV10", "starting_structure": "a calculated one from the Alexandria database"}, "values": {"r²SCAN_gap_without_the_coupling_eV": 3.31, "r²SCAN_gap_with_the_coupling_eV": 3.31, "valence_top_at": "zone-boundary point k = (0.5, 0.5, 0)", "conduction_bottom_at": "Γ", "valence_spin_splitting_meV": 0, "valence_spin_splitting_coefficient_α_eV_Å": 0, "conduction_spin_splitting_meV": 0, "conduction_spin_splitting_coefficient_α_eV_Å": 0}, "ground_state": {"method": "r²SCAN+rVV10", "program": "dft", "energy_above_hull_meV_per_atom": 48, "magnetic_order": "none"}, "notes_on_the_results": {"notes": ["Without the coupling, neither edge is a threefold level that lies clear of the other bands, so no split-off energy is given."]}, "run_times": {"this_property": ["r²SCAN single point, 2 runs (7 atoms): 6 s (48 k-points) and 12 s (225 k-points) on 4 vCPUs.", "r²SCAN single point with band energies, 2 runs (7 atoms, 48 k-points): 5 s (bands at 35 k-points) and 11 s (bands at 106 k-points) on 4 vCPUs (AMD EPYC).", "r²SCAN+SOC single point with band energies (7 atoms, 48 k-points, with a search for the band edges over many further k-points): 5 s on 16 vCPUs (AMD EPYC).", "Together these used 3.6 vCPU-minutes."]}}